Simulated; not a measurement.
{"formula": "TlGaCl5", "space_group": "P-1", "property": "Bader charges", "method": {"name": "r²SCAN+rVV10, with Bader's analysis of the density", "program": "our DFT code", "known_error": "In our tests on over 100 crystals, our DFT code's and VASP's mean charges of an element differed by 0.01 e in the median, and by about 0.3 e at most, in perchlorates, where our DFT code's match a calculation with all the electrons."}, "notes": ["Sites are numbered by element in the order of the structure's list, and are given only where an element's atoms differ by 0.05 e or more.", "A Bader charge is not an oxidation state: in a salt it's usually smaller, and in an alloy it also counts how the atoms share the space.", "Our own script averages the atoms' charges, and gives any maximum of the density on a bond between two like atoms of a non-metal or metalloid to those atoms.", "The values leave out spin–orbit coupling.", "The remaining notes are on the crystal's structure and ground state.", "The gap of a halide in r²SCAN+rVV10 is typically 25 to 35% too narrow, by our tests."], "caution": "The crystal's structure or ground state is in some doubt; see the notes after the results.", "values": {"mean_charges_e": {"Tl": 1.1, "Ga": 1.66, "Cl": -0.55}, "charges_of_unlike_sites_e": {"Tl1": 1.37, "Tl2": 0.84, "Cl1": -0.42, "Cl2": -0.58, "Cl3": -0.59, "Cl4": -0.57, "Cl5": -0.59}, "mean_basin_volumes_Å3": {"Tl": 25.8, "Ga": 10.9, "Cl": 32.1}}, "structure": {"cell": {"a": 6.755, "b": 7.363, "c": 9.042, "alpha": 97.75, "beta": 103.34, "gamma": 106.09}, "sites": [["Tl", "1a", 0, 0, 0], ["Tl", "1g", 0, 0.5, 0.5], ["Ga", "2i", 0.5027, 0.1786, 0.7673], ["Cl", "2i", 0.0921, 0.2082, 0.2445], ["Cl", "2i", 0.1392, 0.7247, 0.1584], ["Cl", "2i", 0.3898, 0.8849, 0.6364], ["Cl", "2i", 0.4132, 0.2133, 0.9876], ["Cl", "2i", 0.4108, 0.3842, 0.6403]], "relaxed_in": "r²SCAN+rVV10", "starting_structure": "a calculated one from the Alexandria database"}, "ground_state": {"method": "r²SCAN+rVV10", "program": "our DFT code", "energy_above_hull_meV_per_atom": 30, "magnetic_order": "none"}, "notes_on_the_results": {"notes": ["The basins leave out 4% of the cell, where the density is under 0.001 electrons per bohr³.", "The remaining notes are on the crystal's structure and ground state.", "The crystal's relaxation moved far from the starting structure."]}, "run_times": {"this_property": ["Our DFT code, r²SCAN+rVV10 single point with Bader charges (14 atoms, 120 k-points): 22 s on 16 vCPUs (Intel Xeon)."]}}